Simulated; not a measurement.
{"formula": "Ti5Co6Pd", "space_group": "Cmmm", "property": "orbital make-up of the electronic states", "method": {"name": "r²SCAN, with Löwdin's projections of the states", "program": "our DFT code", "known_error": "In our tests on 61 crystals, our DFT code and VASP agreed within 0.05 eV on a centre and 1 point on a share nine times in ten, but another choice of orbitals often changes a share by 10 to 60% of itself, and typically moves a centre by 0.1 eV, or by 0.3 for an early metal's d and 0.7 for a metal's p."}, "notes": ["Our DFT code projects the states on free atoms' orbitals, made orthogonal by Löwdin's method, and our own script averages over energy, so counts and shares are approximate.", "A shell's centre is the mean energy of the middle 80% of its filled states, over all its element's atoms, and its marks are the means around their 10% and 90% points. Its count includes its share of the bonds, so a formally empty shell has one too.", "Energies are from the Fermi level, and states are counted down to −12 eV, or −17 for Ti 3d. A shell may have gaps between its marks, so its centre is a mean and needn't be a level. Weight in a distant band can pull a mark far out, and the centre too.", "Densities of states are of both spins, and are converged to about 5%, except beside narrow peaks and in dips. Those at the Fermi level are averaged over about 0.1 eV, so beside a steep edge they take in its tail.", "The rest of the states lies in shells that aren't named, such as most elements' outer s, or in no orbital, as between the atoms. Most metals' empty p shells aren't projected on, so their neighbours' counts and shares take in part of that weight.", "The remaining notes are on the crystal's structure and ground state.", "r²SCAN puts the magnetic metals Cr, Fe and Co too low in energy beside many of their compounds, so one that has been made can seem unstable, most of all where that element is among its competing phases.", "r²SCAN can give a metal moments that are too large, or that the real one lacks, and can choose the wrong order."], "values": {"filled_shells": {"Ti 3d": {"electrons_per_atom": 3.0, "centre_eV": -2.32, "lower_mark_eV": -4.3, "upper_mark_eV": -0.6}, "Co 3d": {"electrons_per_atom": 7.8, "centre_eV": -2.48, "lower_mark_eV": -4.0, "upper_mark_eV": -1.2}, "Pd 4d": {"electrons_per_atom": 9.3, "centre_eV": -3.63, "lower_mark_eV": -4.9, "upper_mark_eV": -1.3}}, "states_at_the_fermi_level_per_eV_per_atom": 0.52, "mean_states_per_eV_per_atom_in_ranges_from_the_fermi_level": {"−1.5 to 0 eV": 0.88, "−0.3 to 0 eV": 0.59, "0 to 0.3 eV": 0.63, "0 to 1.5 eV": 1.1}, "shares_at_the_fermi_level_percent": {"Ti 3d": 45, "Co 3d": 28, "Pd 4d": 4, "the rest": 22}, "states_at_the_fermi_level_per_eV_per_atom_of_its_element": {"Ti 3d": 0.56, "Co 3d": 0.29, "Pd 4d": 0.27}}, "structure": {"cell": {"a": 4.222, "b": 12.654, "c": 5.893}, "sites": [["Ti", "2a", 0, 0, 0], ["Ti", "4i", 0, 0.3325, 0], ["Ti", "4j", 0, 0.3419, 0.5], ["Co", "4l", 0, 0.5, 0.2305], ["Co", "8n", 0, 0.1724, 0.2476], ["Pd", "2d", 0, 0, 0.5]], "relaxed_in": "r²SCAN", "starting_structure": "a calculated one from the Alexandria database"}, "ground_state": {"method": "r²SCAN", "program": "our DFT code", "energy_above_hull_meV_per_atom": 54, "magnetic_order": "antiferromagnetic"}, "notes_on_the_results": {"notes": ["Within 1.5 eV of the Fermi level the density of states, per eV and atom and averaged over about 0.1 eV, is highest (2.10) at +1.35 eV. Within 1.5 eV of the Fermi level it is lowest (0.45) at −0.45 eV."]}, "run_times": {"this_property": ["Our DFT code, r²SCAN single point with density of states (12 atoms, 486 k-points, 2,816-point k-mesh for the density of states, spin-polarised): 3.7 min on 16 vCPUs (AMD EPYC)."]}}